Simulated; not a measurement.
{"material": "amorphous Sc₂O₃ on monolayer MoTe₂", "family": "amorphous insulators on monolayer channels", "design": {"channel": "MoTe2", "host": "Sc", "guest": null, "share": 0.3, "nitrogen": 0}, "what": "one periodic stack of amorphous Sc₂O₃ and monolayer MoTe₂, with two interfaces", "formula": "Mo12Sc58H8O91Te24", "method": "A stack is periodic, with one perfect trigonal prismatic sheet of 12 formula units between the two faces of a film of the insulator. The film was melted and quenched alone by the learned potential PET-MAD, with every mass set to 25 u, and four hydrogens on each face, which extra anions balance (two H₂O in an oxide). Restraints kept it within 21 Å, the anions apart, and each hydrogen on an anion near its face. That potential, with D3's dispersion, laid the sheet on the film and set the stack's height. Then r²SCAN+rVV10 relaxed its atoms for up to about eight steps at Γ, and r²SCAN at one other k-point lined up the sheet and the film's middle by the potentials at their atoms. The insulator's edges are medians over 6 cells of the glass alone, which PET-MAD quenched and r²SCAN relaxed. They are from PBE0 with 1/ε∞ of exact exchange, in one snapshot of PET-MAD's zero-point and 300 K vibrations. The sheet is cut from the 2H crystal, as r²SCAN+rVV10 relaxes that. Its edges are the free sheet's in HSE06, each moved as spin–orbit coupling moves r²SCAN's. The code is our DFT code, but for the crystal, the spin–orbit shifts and the glass's ε∞, which are VASP's.", "check_against_measurements": {"summary": "This method failed its check, against 20 barriers for holes by photoemission on MoS₂ and WS₂ of one or more layers. A change of insulator was 1.31 eV off (root mean square), where 0.5 was allowed and predicting no change gives 1.28. The values were 1.0 eV off, and the worst, one each of TiO₂ and ZnO, 2.5 eV. Three changes of channel on silica were 0.95 eV off, against 0.57. Six conduction edges by internal photoemission were from 0.4 eV too low to 1.4 eV too high. These figures are from before hydrogen was tethered to the anions in the melt. The channel's gap, which the barrier for electrons subtracts, is unchecked, as are the density, the permittivity and the bonds.", "properties": {}}, "caveats": ["The barriers rest on the dipoles of the film's faces, which the potential and the assumed amount of hydrogen set, and the standard errors leave that out. The potential feels no long-range field, and nothing keeps a film unpolarised. So a stack's barriers are for the film's middle, between faces whose own can differ by 2 eV. An insulator that is grown on a sheet may meet it quite differently, and its screening of the sheet's gap isn't included.", "A stack has a gap if r²SCAN gives it over 0.3 eV at its one k-point. The others are averaged in, and the mean is unsound if they are the majority.", "By our own rule, a cell is partly crystallised if its cations' strongest Bragg peak is over half a perfect crystal's. Glassy ones have 0.15 to 0.4 of it, and some lie between.", "The hybrid's gaps of these glasses can miss those of real films by about 2 eV either way. Silica's is 9.9 eV against a measured 8.9 (Afanas'ev and Stesmans, 2000).", "The quick quench leaves defects in some films, such as molecules of water, or silicon with under four anions."], "this_stack": {"electron_barrier_ev": 2.011, "hole_barrier_ev": 2.393, "r2scan_gap_at_one_k_point_ev": 1.419}, "mean_of_all_stacks": {"electron_barrier_ev": 2.34, "hole_barrier_ev": 2.064, "percent_with_a_gap": 100.0}, "partly_crystallised": false, "strongest_bragg_peak_of_the_cations": 0.397, "closest_pair_across_without_hydrogen": {"atoms": "Te–O", "angstrom": 2.71}, "hydrogens_on_no_anion": 0, "oxygens_with_two_or_more_hydrogens": 0, "quench_ps": 13.8, "structure_from_learned_potential": {"lattice_angstrom": [[12.271, 0.0, 0.0], [-6.135, 10.627, 0.0], [0.0, 0.0, 23.007]], "sites_fractional": [["Mo", 0.1807, 0.6705, 0.0544], ["Te", 0.8479, 0.3382, 0.9753], ["Te", 0.8453, 0.3342, 0.1334], ["Mo", 0.3474, 0.0054, 0.053], ["Te", 0.0143, 0.6704, 0.9774], ["Te", 0.0143, 0.6695, 0.1333], ["Mo", 0.1819, 0.1715, 0.0544], ["Te", 0.8462, 0.834, 0.9802], ["Te", 0.8465, 0.8372, 0.1341], ["Mo", 0.3475, 0.5044, 0.053], ["Te", 0.0163, 0.1731, 0.9776], ["Te", 0.0146, 0.1713, 0.1326], ["Mo", 0.511, 0.8338, 0.0528], ["Te", 0.18, 0.5052, 0.9753], ["Te", 0.1825, 0.5057, 0.1319], ["Mo", 0.5138, 0.3372, 0.0528], ["Te", 0.1775, 0.0022, 0.9762], ["Te", 0.1825, 0.0054, 0.1325], ["Mo", 0.6791, 0.6689, 0.056], ["Te", 0.3469, 0.3369, 0.9747], ["Te", 0.3488, 0.3385, 0.1315], ["Mo", 0.8487, 0.0041, 0.0549], ["Te", 0.5158, 0.6692, 0.975], ["Te", 0.5121, 0.6703, 0.1327], ["Mo", 0.679, 0.1729, 0.0537], ["Te", 0.3453, 0.8361, 0.9749], ["Te", 0.3478, 0.8395, 0.1306], ["Mo", 0.8486, 0.5026, 0.055], ["Te", 0.5131, 0.1709, 0.9745], ["Te", 0.5121, 0.1712, 0.1313], ["Mo", 0.0141, 0.8363, 0.056], ["Te", 0.6832, 0.5047, 0.9765], ["Te", 0.6799, 0.5009, 0.1324], ["Mo", 0.0139, 0.3388, 0.0545], ["Te", 0.679, 0.0043, 0.9771], ["Te", 0.6789, 0.0027, 0.1282], ["Sc", 0.8273, 0.3478, 0.3742], ["O", 0.4582, 0.0018, 0.6104], ["Sc", 0.4066, 0.8608, 0.3601], ["O", 0.8445, 0.7606, 0.547], ["Sc", 0.0301, 0.7396, 0.8127], ["Sc", 0.9712, 0.1113, 0.7331], ["Sc", 0.1725, 0.6131, 0.5746], ["O", 0.7001, 0.8511, 0.2751], ["O", 0.375, 0.6215, 0.8308], ["Sc", 0.1905, 0.1746, 0.6551], ["O", 0.2165, 0.533, 0.3766], ["Sc", 0.8841, 0.2792, 0.638], ["O", 0.7788, 0.023, 0.7311], ["O", 0.2427, 0.9434, 0.4904], ["Sc", 0.6042, 0.3148, 0.4594], ["Sc", 0.1364, 0.2996, 0.5433], ["Sc", 0.8311, 0.8135, 0.8378], ["O", 0.1052, 0.4868, 0.7535], ["Sc", 0.1676, 0.0439, 0.5325], ["O", 0.2272, 0.3326, 0.3937], ["O", 0.7851, 0.3455, 0.5926], ["O", 0.7827, 0.0282, 0.4354], ["Sc", 0.9446, 0.2753, 0.2793], ["O", 0.0056, 0.0094, 0.8038], ["O", 0.5106, 0.5265, 0.5999], ["O", 0.2977, 0.1354, 0.5966], ["Sc", 0.6315, 0.9675, 0.2574], ["O", 0.4109, 0.3053, 0.6818], ["O", 0.4284, 0.8228, 0.2717], ["O", 0.4872, 0.5235, 0.3761], ["O", 0.4634, 0.7467, 0.401], ["O", 0.5957, 0.9978, 0.5179], ["Sc", 0.4505, 0.6409, 0.5659], ["O", 0.5754, 0.0816, 0.232], ["O", 0.2519, 0.3529, 0.6159], ["O", 0.0744, 0.1192, 0.5784], ["O", 0.3384, 0.7493, 0.527], ["Sc", 0.2985, 0.464, 0.3255], ["Sc", 0.4966, 0.3101, 0.7697], ["O", 0.1736, 0.2192, 0.7424], ["Sc", 0.0813, 0.3994, 0.4223], ["O", 0.4359, 0.7991, 0.7266], ["Sc", 0.6656, 0.924, 0.5715], ["O", 0.567, 0.2165, 0.7162], ["O", 0.9606, 0.6869, 0.6711], ["Sc", 0.6364, 0.0648, 0.4313], ["O", 0.7549, 0.5602, 0.6149], ["O", 0.7457, 0.4654, 0.3661], ["Sc", 0.6423, 0.8366, 0.7078], ["Sc", 0.9426, 0.693, 0.5843], ["O", 0.8278, 0.9781, 0.8742], ["O", 0.5937, 0.0646, 0.8076], ["O", 0.9308, 0.5411, 0.8069], ["O", 0.7159, 0.6448, 0.4569], ["O", 0.6494, 0.3448, 0.8206], ["O", 0.0495, 0.4932, 0.639], ["O", 0.5898, 0.3132, 0.2773], ["Sc", 0.7088, 0.2488, 0.7737], ["O", 0.2031, 0.0648, 0.3939], ["O", 0.6657, 0.5634, 0.2848], ["Sc", 0.3842, 0.3855, 0.4457], ["Sc", 0.7555, 0.5334, 0.81], ["O", 0.9495, 0.4658, 0.4327], ["Sc", 0.5261, 0.401, 0.3303], ["O", 0.7798, 0.8302, 0.6581], ["O", 0.7228, 0.8013, 0.3855], ["O", 0.3345, 0.2158, 0.8152], ["O", 0.0159, 0.2547, 0.6781], ["O", 0.764, 0.4727, 0.4981], ["Sc", 0.1674, 0.432, 0.6726], ["Sc", 0.368, 0.0793, 0.4153], ["O", 0.8591, 0.3809, 0.2866], ["Sc", 0.6349, 0.1692, 0.5637], ["O", 0.259, 0.0256, 0.7053], ["O", 0.5434, 0.8005, 0.6255], ["O", 0.9499, 0.7758, 0.8766], ["O", 0.4344, 0.6126, 0.2777], ["O", 0.2155, 0.7737, 0.624], ["O", 0.009, 0.9663, 0.4647], ["O", 0.3636, 0.3471, 0.2878], ["Sc", 0.4168, 0.3237, 0.5774], ["O", 0.5953, 0.6552, 0.7197], ["Sc", 0.7295, 0.0171, 0.8137], ["Sc", 0.8318, 0.587, 0.4288], ["O", 0.145, 0.728, 0.7449], ["O", 0.6822, 0.4897, 0.727], ["Sc", 0.1396, 0.8419, 0.6756], ["Sc", 0.9967, 0.5508, 0.7156], ["O", 0.3859, 0.0216, 0.3363], ["Sc", 0.6175, 0.6879, 0.3095], ["O", 0.2397, 0.7519, 0.4097], ["Sc", 0.7737, 0.6712, 0.6919], ["Sc", 0.5651, 0.678, 0.4357], ["Sc", 0.2735, 0.3574, 0.8], ["O", 0.9784, 0.0303, 0.3537], ["O", 0.9493, 0.2819, 0.3639], ["O", 0.3117, 0.4957, 0.7284], ["O", 0.6089, 0.996, 0.3443], ["O", 0.4661, 0.4532, 0.7843], ["O", 0.5503, 0.2713, 0.6021], ["O", 0.1271, 0.3381, 0.8451], ["Sc", 0.4549, 0.4885, 0.6897], ["Sc", 0.8149, 0.8525, 0.4788], ["O", 0.993, 0.7451, 0.4111], ["Sc", 0.038, 0.9182, 0.3838], ["Sc", 0.6709, 0.5742, 0.5408], ["O", 0.0695, 0.8868, 0.5941], ["Sc", 0.4055, 0.9412, 0.5197], ["O", 0.645, 0.2168, 0.388], ["O", 0.1894, 0.9214, 0.8262], ["O", 0.4458, 0.9637, 0.4335], ["O", 0.0302, 0.229, 0.4681], ["Sc", 0.0069, 0.3843, 0.8233], ["O", 0.1416, 0.3667, 0.2679], ["Sc", 0.9326, 0.9375, 0.6084], ["O", 0.4056, 0.5524, 0.4848], ["Sc", 0.7524, 0.4621, 0.2729], ["O", 0.6182, 0.7603, 0.5186], ["O", 0.7494, 0.11, 0.6031], ["Sc", 0.1971, 0.0698, 0.7781], ["O", 0.6845, 0.6337, 0.8499], ["O", 0.8191, 0.1007, 0.2752], ["O", 0.9702, 0.3021, 0.559], ["Sc", 0.3055, 0.6435, 0.4474], ["Sc", 0.2935, 0.647, 0.7664], ["O", 0.0262, 0.0174, 0.6843], ["O", 0.3066, 0.6063, 0.624], ["Sc", 0.7944, 0.9793, 0.3488], ["O", 0.0293, 0.6303, 0.5297], ["Sc", 0.6942, 0.3865, 0.6571], ["Sc", 0.1295, 0.7624, 0.4638], ["O", 0.1605, 0.4915, 0.5026], ["O", 0.4999, 0.1525, 0.4966], ["Sc", 0.8619, 0.142, 0.5089], ["O", 0.6628, 0.8294, 0.8], ["O", 0.5224, 0.4053, 0.5052], ["O", 0.7623, 0.236, 0.4875], ["Sc", 0.8961, 0.4174, 0.5192], ["O", 0.4601, 0.2829, 0.4025], ["Sc", 0.4239, 0.1284, 0.6559], ["O", 0.2613, 0.246, 0.5015], ["O", 0.8382, 0.977, 0.544], ["O", 0.8283, 0.3634, 0.7072], ["Sc", 0.5418, 0.6387, 0.8096], ["O", 0.8496, 0.2218, 0.8106], ["Sc", 0.1041, 0.1576, 0.4128], ["Sc", 0.3913, 0.8139, 0.6466], ["O", 0.8722, 0.7273, 0.7696], ["Sc", 0.5541, 0.1407, 0.3056], ["H", 0.1751, 0.3552, 0.232], ["H", 0.3134, 0.2638, 0.2725], ["H", 0.3804, 0.8404, 0.2439], ["H", 0.4193, 0.6827, 0.2687], ["H", 0.1839, 0.9405, 0.8666], ["H", 0.5095, 0.0077, 0.7943], ["H", 0.0078, 0.0483, 0.8406], ["H", 0.8861, 0.0417, 0.9005]]}, "structure_after_r2scan": {"lattice_angstrom": [[12.271, 0.0, 0.0], [-6.135, 10.627, 0.0], [0.0, 0.0, 23.007]], "sites_fractional": [["Mo", 0.2303, 0.7, 0.0529], ["Te", 0.8992, 0.3644, 0.9735], ["Te", 0.9009, 0.3639, 0.1322], ["Mo", 0.4066, 0.0343, 0.0529], ["Te", 0.067, 0.6981, 0.9735], ["Te", 0.0662, 0.6968, 0.1332], ["Mo", 0.2313, 0.2025, 0.0527], ["Te", 0.8987, 0.8642, 0.9783], ["Te", 0.8979, 0.8627, 0.1338], ["Mo", 0.4021, 0.5307, 0.0519], ["Te", 0.0622, 0.1944, 0.9744], ["Te", 0.0657, 0.1977, 0.1324], ["Mo", 0.5561, 0.8554, 0.0537], ["Te", 0.2305, 0.5305, 0.9754], ["Te", 0.2329, 0.5305, 0.129], ["Mo", 0.5587, 0.3586, 0.0513], ["Te", 0.2324, 0.0311, 0.9778], ["Te", 0.2342, 0.033, 0.1294], ["Mo", 0.7304, 0.6997, 0.0543], ["Te", 0.3966, 0.3642, 0.972], ["Te", 0.3985, 0.3648, 0.1315], ["Mo", 0.901, 0.0308, 0.0553], ["Te", 0.566, 0.698, 0.9738], ["Te", 0.5622, 0.6939, 0.1329], ["Mo", 0.7282, 0.2062, 0.0543], ["Te", 0.3973, 0.8634, 0.9735], ["Te", 0.3953, 0.8645, 0.1308], ["Mo", 0.9062, 0.5315, 0.053], ["Te", 0.5649, 0.1989, 0.9718], ["Te", 0.5629, 0.201, 0.1337], ["Mo", 0.0618, 0.8583, 0.0542], ["Te", 0.7334, 0.5305, 0.977], ["Te", 0.7317, 0.5263, 0.1288], ["Mo", 0.0618, 0.3592, 0.0525], ["Te", 0.7255, 0.0326, 0.981], ["Te", 0.7272, 0.0305, 0.1282], ["Sc", 0.8111, 0.3431, 0.3741], ["O", 0.4479, 0.9984, 0.611], ["Sc", 0.3954, 0.8547, 0.3594], ["O", 0.8314, 0.753, 0.5462], ["Sc", 0.0257, 0.7312, 0.813], ["Sc", 0.9629, 0.1043, 0.7339], ["Sc", 0.1615, 0.6104, 0.5737], ["O", 0.6877, 0.8447, 0.2775], ["O", 0.3678, 0.6187, 0.8304], ["Sc", 0.1773, 0.1701, 0.6552], ["O", 0.2031, 0.5275, 0.3766], ["Sc", 0.8722, 0.2696, 0.6386], ["O", 0.7711, 0.0182, 0.7314], ["O", 0.2307, 0.9377, 0.4896], ["Sc", 0.5894, 0.3087, 0.4606], ["Sc", 0.1216, 0.2894, 0.5432], ["Sc", 0.824, 0.8058, 0.8386], ["O", 0.0967, 0.4834, 0.7498], ["Sc", 0.1556, 0.0374, 0.5324], ["O", 0.2128, 0.3277, 0.3938], ["O", 0.7736, 0.3382, 0.5939], ["O", 0.7686, 0.0248, 0.4352], ["Sc", 0.9289, 0.2714, 0.2794], ["O", 0.9996, 0.9975, 0.8031], ["O", 0.4989, 0.5212, 0.6005], ["O", 0.2855, 0.1309, 0.5975], ["Sc", 0.623, 0.9611, 0.255], ["O", 0.4034, 0.3025, 0.6822], ["O", 0.4189, 0.8155, 0.2717], ["O", 0.4736, 0.5168, 0.3765], ["O", 0.4527, 0.7403, 0.3999], ["O", 0.5826, 0.9923, 0.5177], ["Sc", 0.4381, 0.6349, 0.5662], ["O", 0.5629, 0.0726, 0.2298], ["O", 0.2412, 0.3468, 0.6146], ["O", 0.0614, 0.1132, 0.5781], ["O", 0.3281, 0.7435, 0.5269], ["Sc", 0.2822, 0.4574, 0.3247], ["Sc", 0.4933, 0.3117, 0.7722], ["O", 0.1636, 0.2094, 0.7433], ["Sc", 0.0663, 0.3939, 0.4218], ["O", 0.4272, 0.7921, 0.7267], ["Sc", 0.6523, 0.9167, 0.5701], ["O", 0.5581, 0.2147, 0.7177], ["O", 0.9495, 0.6803, 0.6708], ["Sc", 0.6226, 0.0601, 0.4312], ["O", 0.7419, 0.5539, 0.6165], ["O", 0.7298, 0.4601, 0.3663], ["Sc", 0.6343, 0.8322, 0.7074], ["Sc", 0.9288, 0.686, 0.5843], ["O", 0.8295, 0.9786, 0.8725], ["O", 0.5855, 0.0591, 0.8083], ["O", 0.9289, 0.5319, 0.8068], ["O", 0.7016, 0.6359, 0.4574], ["O", 0.6457, 0.344, 0.823], ["O", 0.0371, 0.4875, 0.6369], ["O", 0.5737, 0.3046, 0.2775], ["Sc", 0.6997, 0.2441, 0.7752], ["O", 0.19, 0.0556, 0.3909], ["O", 0.6457, 0.5538, 0.2844], ["Sc", 0.3694, 0.3793, 0.4456], ["Sc", 0.7562, 0.5333, 0.8156], ["O", 0.9327, 0.4616, 0.4331], ["Sc", 0.5082, 0.3917, 0.3299], ["O", 0.7696, 0.8226, 0.6581], ["O", 0.7131, 0.7975, 0.388], ["O", 0.3286, 0.2132, 0.8159], ["O", 0.0086, 0.2486, 0.6782], ["O", 0.7493, 0.4658, 0.5002], ["Sc", 0.1571, 0.4291, 0.6713], ["Sc", 0.3552, 0.0729, 0.4141], ["O", 0.8392, 0.3726, 0.2863], ["Sc", 0.6221, 0.1627, 0.5647], ["O", 0.2487, 0.0191, 0.706], ["O", 0.5321, 0.7954, 0.6254], ["O", 0.9208, 0.7334, 0.8764], ["O", 0.4209, 0.6037, 0.2769], ["O", 0.206, 0.7711, 0.623], ["O", 0.9994, 0.9619, 0.4652], ["O", 0.3409, 0.3325, 0.2896], ["Sc", 0.4075, 0.3192, 0.5799], ["O", 0.5864, 0.6506, 0.7202], ["Sc", 0.7221, 0.0125, 0.8144], ["Sc", 0.8193, 0.5791, 0.4296], ["O", 0.135, 0.7237, 0.7435], ["O", 0.6776, 0.4864, 0.7304], ["Sc", 0.1271, 0.8377, 0.6742], ["Sc", 0.9862, 0.5451, 0.7136], ["O", 0.3754, 0.0144, 0.3355], ["Sc", 0.6013, 0.68, 0.3109], ["O", 0.2285, 0.7471, 0.4096], ["Sc", 0.7649, 0.6647, 0.6942], ["Sc", 0.5527, 0.6705, 0.4362], ["Sc", 0.2632, 0.3513, 0.7993], ["O", 0.9657, 0.0282, 0.3558], ["O", 0.9329, 0.2785, 0.364], ["O", 0.3, 0.4879, 0.7278], ["O", 0.5974, 0.9924, 0.3432], ["O", 0.4557, 0.4502, 0.7839], ["O", 0.5394, 0.2662, 0.6032], ["O", 0.1198, 0.3418, 0.8428], ["Sc", 0.4453, 0.4847, 0.6905], ["Sc", 0.8034, 0.8453, 0.4778], ["O", 0.9779, 0.7399, 0.4106], ["Sc", 0.0227, 0.9127, 0.3827], ["Sc", 0.6587, 0.5677, 0.5418], ["O", 0.0563, 0.8799, 0.5938], ["Sc", 0.3925, 0.9358, 0.5198], ["O", 0.6288, 0.2105, 0.388], ["O", 0.1786, 0.9127, 0.8291], ["O", 0.4331, 0.9576, 0.4333], ["O", 0.0154, 0.2241, 0.4675], ["Sc", 0.9958, 0.3831, 0.8202], ["O", 0.1248, 0.3622, 0.2679], ["Sc", 0.9196, 0.9309, 0.6073], ["O", 0.3912, 0.5455, 0.4851], ["Sc", 0.7344, 0.4549, 0.2725], ["O", 0.6047, 0.7529, 0.5186], ["O", 0.737, 0.1025, 0.603], ["Sc", 0.1929, 0.0648, 0.78], ["O", 0.675, 0.6283, 0.8493], ["O", 0.8068, 0.0954, 0.2758], ["O", 0.9578, 0.2946, 0.5593], ["Sc", 0.2937, 0.6384, 0.4471], ["Sc", 0.2846, 0.6406, 0.7664], ["O", 0.0144, 0.0116, 0.6826], ["O", 0.2945, 0.6017, 0.6243], ["Sc", 0.7812, 0.9753, 0.3496], ["O", 0.0167, 0.6265, 0.5291], ["Sc", 0.6841, 0.3811, 0.6587], ["Sc", 0.1155, 0.757, 0.4624], ["O", 0.1452, 0.4892, 0.5015], ["O", 0.4868, 0.1458, 0.4973], ["Sc", 0.8478, 0.1357, 0.5082], ["O", 0.6592, 0.8256, 0.8001], ["O", 0.5064, 0.398, 0.5059], ["O", 0.7488, 0.2312, 0.4879], ["Sc", 0.8834, 0.4112, 0.5203], ["O", 0.4455, 0.2766, 0.403], ["Sc", 0.4132, 0.1241, 0.6578], ["O", 0.2394, 0.2307, 0.4971], ["O", 0.8254, 0.9702, 0.5427], ["O", 0.8191, 0.3569, 0.7077], ["Sc", 0.534, 0.6353, 0.8097], ["O", 0.8409, 0.2162, 0.8101], ["Sc", 0.0951, 0.1518, 0.4157], ["Sc", 0.381, 0.8095, 0.6474], ["O", 0.8698, 0.7254, 0.7698], ["Sc", 0.5433, 0.1328, 0.3045], ["H", 0.1554, 0.3332, 0.2362], ["H", 0.2835, 0.243, 0.2903], ["H", 0.3723, 0.8355, 0.2441], ["H", 0.4069, 0.6746, 0.2678], ["H", 0.1799, 0.9337, 0.8698], ["H", 0.5005, 0.0022, 0.796], ["H", 0.9948, 0.0362, 0.8389], ["H", 0.8871, 0.0441, 0.8982]]}, "definitions": "The barrier for holes is the channel's valence edge less the insulator's, and that for electrons is the insulator's conduction edge less the channel's. By our own rule, the glass's valence edge passes over one filled level for every 20 anions, which in oxides usually puts it 0.2 to 0.7 eV under the highest, and with nitrogen can put it further. Its conduction edge passes over up to as many empty levels that are spread over fewer than ten atoms.", "run_times": ["r²SCAN and HSE06 on the channel in our DFT code, 2 runs (3 to 12 atoms): 17 to 235 s each on 16 vCPUs (AMD EPYC, Intel Xeon).", "melt, quench and vibrations of the glass with PET-MAD, 6 runs (105 atoms): 959 to 2,937 s each on 4 vCPUs (AMD EPYC, Intel Xeon).", "r²SCAN relaxation of the glass in our DFT code, 6 runs (105 atoms): 75 to 466 s each on 16 vCPUs (AMD EPYC, Intel Xeon).", "levels of the glass in our DFT code, once with HSE06 and twice with dielectric-dependent PBE0, 6 runs (105 atoms): 253 to 497 s each on 16 vCPUs (AMD EPYC).", "melt and quench of the film with PET-MAD, 16 runs (157 atoms): 1,163 to 3,237 s each on 4 vCPUs (AMD EPYC, Intel Xeon).", "relaxation of the sheet on the film with PET-MAD and D3, 16 runs (193 atoms): 324 to 1,124 s each on 4 vCPUs (AMD EPYC, Intel Xeon).", "r²SCAN+rVV10 relaxation of the stack in our DFT code, 16 runs (193 atoms): 97 to 194 s each on 16 vCPUs (AMD EPYC)."]}